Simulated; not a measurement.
{"material": "amorphous Hf₆₄Si₂₀Zr₁₆ oxynitride with 12% N", "nominal_atomic_percent": {"Hf": 22.17, "N": 7.84, "O": 57.52, "Si": 6.93, "Zr": 5.54}, "how_its_cells_were_made": "The learned potential PET-MAD-S 1.6 cooled 6 melts of about 102 atoms (starting temperature 4300 to 4500 K) at 94 to 99 K/ps, with its pressure corrected to DFT's, to 45% of their starting temperature, and then to 300 K in a few ps. VASP, in r²SCAN+rVV10 without spin, then relaxed each glass's atoms and volume at 0 K. Springs kept the hot anions from pairing. So fast a quench leaves more disorder than a real glass has, and the composition may really crystallise or unmix.", "cell": "Number 2 of 6. One cell's values scatter about the glass's.", "atoms_in_the_cell": {"Hf": 23, "N": 8, "O": 58, "Si": 7, "Zr": 5}, "structure": {"method": "A learned potential's quench, last relaxed in r²SCAN+rVV10 by our DFT code.", "cubic_cell_side_angstrom": 10.832, "positions_angstrom": {"Hf": [[8.36, 6.3, 1.54], [6.38, 10.37, 4.89], [0.88, 1.45, 0.35], [3.41, 4.42, 7.57], [2.62, 6.65, 2.37], [9.83, 6.45, 4.88], [1.05, 3.75, 5.06], [6.06, 6.72, 3.94], [5.56, 7.3, 10.63], [0.45, 4.55, 10.25], [7.08, 7.95, 7.07], [9.48, 0.94, 3.3], [6.71, 2.79, 6.97], [3.19, 4.09, 0.19], [6.34, 10.32, 9.5], [6.92, 9.36, 1.99], [10.58, 7.05, 7.88], [3.45, 10.19, 0.28], [6.19, 1.53, 1.43], [4.1, 1.58, 8.78], [10.11, 3.5, 7.72], [10.37, 3.81, 2.2], [8.76, 1.52, 9.86]], "N": [[1.7, 9.96, 10.11], [10.45, 2.72, 9.68], [3.16, 4.62, 2.39], [1.18, 3.37, 1.03], [2.12, 4.26, 9.12], [8.62, 2.15, 7.77], [10.53, 8.32, 9.4], [0.74, 2.58, 6.74]], "O": [[4.37, 10.3, 8.78], [10.29, 2.75, 3.93], [5.46, 0.0, 2.65], [10.0, 5.41, 0.88], [0.15, 5.26, 3.64], [7.31, 5.95, 10.67], [4.54, 3.46, 9.49], [0.38, 7.79, 6.03], [4.27, 6.19, 7.76], [3.03, 0.52, 7.17], [5.11, 3.29, 1.23], [5.52, 9.26, 0.37], [7.21, 1.12, 5.79], [10.12, 0.42, 5.23], [8.21, 6.57, 3.72], [7.43, 0.11, 0.5], [2.59, 0.42, 1.79], [9.8, 1.93, 1.5], [1.99, 1.83, 4.55], [8.84, 7.01, 6.75], [5.88, 4.53, 3.41], [4.47, 2.32, 3.46], [7.49, 3.79, 5.26], [2.56, 4.7, 5.83], [10.21, 0.15, 10.34], [4.34, 10.55, 5.24], [10.42, 4.94, 6.13], [4.71, 5.54, 10.78], [8.88, 8.37, 1.68], [6.52, 7.32, 1.7], [6.07, 6.85, 5.89], [7.96, 10.51, 3.35], [2.63, 1.69, 10.21], [2.0, 7.41, 4.07], [1.98, 5.93, 0.37], [3.13, 8.34, 1.13], [4.61, 2.82, 7.05], [7.97, 9.42, 5.97], [8.29, 4.42, 2.53], [10.13, 5.35, 8.77], [6.88, 4.33, 8.24], [10.45, 8.34, 3.84], [1.7, 9.98, 4.77], [4.36, 6.91, 3.17], [8.21, 10.5, 8.73], [3.32, 8.63, 6.98], [7.4, 2.69, 0.04], [0.02, 10.58, 7.78], [7.36, 2.18, 3.07], [5.76, 9.68, 6.89], [4.97, 0.85, 10.73], [6.32, 8.68, 3.83], [6.17, 1.36, 8.54], [0.63, 7.91, 1.49], [10.62, 10.41, 2.3], [1.77, 6.99, 8.35], [6.55, 8.18, 9.04], [3.73, 7.9, 9.6]], "Si": [[4.12, 10.06, 6.98], [0.16, 9.95, 9.33], [4.51, 3.78, 2.74], [3.33, 7.43, 8.09], [1.08, 8.5, 4.73], [10.37, 8.82, 2.23], [7.34, 3.69, 3.67]], "Zr": [[8.84, 0.25, 6.84], [1.62, 7.83, 10.45], [3.31, 0.67, 3.66], [1.16, 0.72, 6.22], [6.33, 4.23, 10.1]]}}, "density": {"method": "The volume that VASP's r²SCAN+rVV10 gave after the learned potential's quench.", "known_error": "It was 4% from the measured density (root mean square) in 45 oxide glasses and dense films.", "g_per_cm3": 7.57}, "thermal_conductivity": {"method": "Calculated by the harmonic theory of Allen and Feldman, in r²SCAN+rVV10 without spin, by our plane-wave PAW DFT code. That relaxed the cell's atoms again at its volume, to 0.003 eV/Å, and found its force constants by perturbation theory, at 500 eV and Γ. They were interpolated to 4×4×4 wavevectors, with the long-ranged forces of the Born charges. A mode's diffusivity sums its couplings to the others by the heat flux, and we gave that sum's delta function a Gaussian's standard deviation of 1.2 meV, which is four spacings of the lower half of the modes. The modes have Bose–Einstein statistics, and the structure is frozen at every temperature. Anharmonicity, the long free paths of sound waves, any electrons' heat and a film's interfaces are left out.", "known_error": "It usually reads low, and it failed its check on films. For about 55 bulk oxide glasses at room temperature, it gave a median 0.8 of the measured value, and 0.65 to 1.1 for eight in ten. About a quarter of those were measured as diffusivities, which we multiplied by our own heat capacities. For 19 oxide and nitride films the median was 0.8 too, but that range was 0.5 to 1.6, and it predicted the changes between one laboratory's films no better than assuming none. In–Zn and In–Ga–Zn oxides read 0.45 to 0.75, and no oxide of Hf or Zr could be checked. Other temperatures are nearly unchecked, and the cold values can be much lower still, as Si₃N₄'s was at 100 K.", "at_300_k_w_per_m_k": 0.714, "along_x_y_and_z_at_300_k_w_per_m_k": [0.685, 0.757, 0.701], "by_temperature_w_per_m_k": {"100 K": 0.349, "150 K": 0.483, "200 K": 0.585, "250 K": 0.66, "300 K": 0.714, "400 K": 0.783, "500 K": 0.823, "600 K": 0.847}}, "dielectric_response": {"method": "Perturbation theory in r²SCAN+rVV10 by our DFT code, on a shifted 2×2×2 mesh, with the ions' part from the harmonic modes at Γ. One soft mode can dominate that part in a cell.", "known_error": "These weren't themselves checked against measurements. In 356 oxide cells both constants were a median 2% above those of a method in VASP, whose static constant erred by about 25% against measured oxides. That one was 1.6 to 1.8 times too high for five of nine films with much La or Zr, and only 0.4 to 0.6 of the four highest measured constants, those of Nb₂O₅, SrTa₂O₆, LaLuO₃ and a bismuth borate.", "electronic_dielectric_constant": 4.33, "static_dielectric_constant": 18.4, "mean_born_charges_e": {"Hf": 4.87, "N": -2.9, "O": -2.39, "Si": 3.62, "Zr": 4.88}}, "run_times": ["r²SCAN+rVV10 relaxation, perturbation theory with a field and Allen–Feldman sums in our DFT code (101 atoms): 729 s on 16 vCPUs (AMD EPYC)."]}